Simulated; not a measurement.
{"formula": "BaCuIrO5", "space_group": "C2/c", "property": "orbital make-up of the electronic states", "method": {"name": "r²SCAN+U (U = 3 eV on Cu), with Löwdin's projections of the states", "program": "our DFT code", "known_error": "In our tests on eleven compounds of Cr to Ni, VASP's U, which acts on other orbitals than our DFT code's, gave the d states 1 to 9 points more of the valence edge, in one made the lowest empty state another band's, and moved the d states' centre up by up to 0.4 eV and the anion's p down by up to 0.6 in the five where those were compared, while another choice of orbitals often changes a share by 10 to 60% of itself."}, "notes": ["Our DFT code projects the states on free atoms' orbitals, made orthogonal by Löwdin's method, and our own script averages over energy, so counts and shares are approximate.", "A shell's centre is the mean energy of the middle 80% of its filled states, over all its element's atoms, and its marks are the means around their 10% and 90% points. Its count includes its share of the bonds, so a formally empty shell has one too.", "What a shell has below the lowest energy that is counted, as in the 2s bands of N, O and F, is left out, so its count can be short.", "Energies are from the valence-band top, and states are counted down to −12 eV, or −17 for Ba 5p. A shell may have gaps between its marks, so its centre is a mean and needn't be a level. Weight in a distant band can pull a mark far out, and the centre too.", "The U lowers the filled states of the shell that it acts on and raises the empty ones, so these figures depend on its size.", "The shares of the highest filled and the lowest empty state are means over any states that are degenerate with them. Those within 0.3 eV can differ, since a flatter band nearby can outweigh that state.", "The rest of the states lies in shells that aren't named, such as most elements' outer s, or in no orbital, as between the atoms. Most metals' empty p shells aren't projected on, so their neighbours' counts and shares take in part of that weight.", "The empty d shell of Ba is projected on for the shares, and not for the counts.", "The d shell of Ba is wide enough to take in part of the neighbours' states, so its weight in the filled states can be too high.", "These states are calculated without spin–orbit coupling, which would split Ba 5p and Ir 5d, and could mix or swap the make-up of the band edges.", "The remaining notes are on the crystal's structure and ground state.", "The magnetic orders were compared without spin–orbit coupling, which is strong on Ir, and can change which is lowest.", "r²SCAN+U can choose the wrong magnetic order, or give one to a crystal that really has none.", "Where Cu is beyond divalent, the gap and the moments can be false: r²SCAN with a U gave both to LaCuO₃, whose films are paramagnetic metals (Wang et al., arXiv:2504.07369, 2025)."], "caution": "The crystal's structure or ground state is in some doubt; see the notes after the results.", "values": {"filled_shells": {"Ba 5p": {"electrons_per_atom": 5.9, "centre_eV": -10.92, "lower_mark_eV": -11.1, "upper_mark_eV": -9.0}, "Cu 3d": {"electrons_per_atom": 9.2, "centre_eV": -3.95, "lower_mark_eV": -5.9, "upper_mark_eV": -1.7}, "Ir 5d": {"electrons_per_atom": 6.1, "centre_eV": -5.18, "lower_mark_eV": -7.6, "upper_mark_eV": -0.8}, "O 2p": {"electrons_per_atom": 5.0, "centre_eV": -3.39, "lower_mark_eV": -6.9, "upper_mark_eV": -1.0}}, "shares_within_0.3_eV_of_the_valence_band_top_percent": {"O 2p": 55, "Ir 5d": 35, "Cu 3d": 4, "Ba 5d": 2, "the rest": 4}, "shares_within_0.3_eV_of_the_conduction_band_bottom_percent": {"O 2p": 47, "Ir 5d": 34, "Cu 3d": 13, "Ba 5d": 1, "the rest": 4}, "shares_of_the_highest_filled_state_percent": {"O 2p": 54, "Ir 5d": 39, "Ba 5d": 2, "Cu 3d": 2, "the rest": 2}, "shares_of_the_lowest_empty_state_percent": {"O 2p": 49, "Ir 5d": 40, "Cu 3d": 3, "Ba 5d": 3, "the rest": 4}}, "structure": {"cell": {"a": 6.467, "b": 9.632, "c": 7.306, "beta": 107.31}, "sites": [["Ba", "4e", 0, 0.339, 0.25], ["Cu", "4e", 0, 0.6868, 0.25], ["Ir", "4a", 0, 0, 0], ["O", "4e", 0, 0.0651, 0.25], ["O", "8f", 0.0797, 0.1852, 0.588], ["O", "8f", 0.2008, 0.443, 0.9411]], "relaxed_in": "r²SCAN+U (U = 3 eV on Cu)", "starting_structure": "a calculated one from the Alexandria database"}, "ground_state": {"method": "r²SCAN+U", "program": "our DFT code", "energy_above_hull_meV_per_atom": 91, "magnetic_order": "antiferromagnetic"}, "notes_on_the_results": {"notes": ["The highest energy at which Ba 5p holds most of the states is −10.72 eV, and the next band begins 1.75 eV above that.", "The remaining notes are on the crystal's structure and ground state.", "The electrons with a U may settle in several states, and this is the lowest that a search found in this cell.", "The crystal has moments on Ir, which has no U, and in our tests on such compounds so narrow a gap in r²SCAN+U was typically a seventh of HSE06's."]}, "run_times": {"this_property": ["Our DFT code, r²SCAN+U single point with density of states, 2 runs (32 atoms, 75 k-points, 432-point k-mesh for the density of states, spin-polarised): 2.9 to 3.9 min each on 16 vCPUs (AMD EPYC).", "Of these, the runs added for the analysis of the shells (methods run: r²SCAN+U) used 62 vCPU-minutes.", "Of these, the runs added for the analysis of the band edges (methods run: r²SCAN+U) used 47 vCPU-minutes.", "A calculation may also rest on runs that weren't added for it."]}}